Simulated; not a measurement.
{"formula": "SrCa3Mg3", "space_group": "Cmmm", "property": "Bader charges", "method": {"name": "r²SCAN, with Bader's analysis of the density", "program": "our DFT code", "known_error": "In our tests on over 100 crystals, our DFT code's and VASP's mean charges of an element differed by 0.01 e in the median, and by about 0.3 e at most, in perchlorates, where our DFT code's match a calculation with all the electrons."}, "notes": ["Sites are numbered by element in the order of the structure's list, and are given only where an element's atoms differ by 0.05 e or more.", "A Bader charge is not an oxidation state: in a salt it's usually smaller, and in an alloy it also counts how the atoms share the space.", "Our own script averages the atoms' charges, and gives any maximum of the density on a bond between two like atoms of a non-metal or metalloid to those atoms.", "Electrons between the atoms, as in an electride, count as an atom's unless the density has a maximum there."], "structure": {"cell": {"a": 10.756, "b": 11.875, "c": 7.917}, "sites": [["Sr", "4g", 0.2871, 0, 0], ["Ca", "4h", 0.2755, 0, 0.5], ["Ca", "4i", 0, 0.2194, 0], ["Ca", "4j", 0, 0.2395, 0.5], ["Mg", "4k", 0, 0, 0.2706], ["Mg", "8m", 0.25, 0.25, 0.2566]], "relaxed_in": "r²SCAN", "starting_structure": "a calculated one from the Alexandria database"}, "values": {"mean_charges_e": {"Sr": 1.12, "Ca": 1.1, "Mg": -1.48}, "charges_of_unlike_sites_e": {"Ca1": 1.13, "Ca2": 1.07, "Ca3": 1.1, "Mg1": -1.16, "Mg2": -1.64}, "mean_basin_volumes_Å3": {"Sr": 28.8, "Ca": 22.3, "Mg": 52.4}}, "ground_state": {"method": "r²SCAN", "program": "our DFT code", "energy_above_hull_meV_per_atom": 96, "magnetic_order": "none"}, "run_times": {"this_property": ["Our DFT code, r²SCAN single point with Bader charges (14 atoms, 180 k-points): 12 s on 16 vCPUs (AMD EPYC)."]}}